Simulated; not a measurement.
{"formula": "Pt2CuB2", "space_group": "I4/mmm", "property": "plasma frequency and Fermi velocity", "method": {"name": "r²SCAN", "program": "The DFT code and BoltzTraP2 26.3.1", "known_error": "In our tests on 28 metals, its plasma frequencies missed the measured ones by 13% in the median and were mostly too high, most of all in the magnets Fe and FeSn, at 1.7 and 2.6 times the measured."}, "notes": ["BoltzTraP2 interpolated the bands from 335 irreducible k-points. The sums over the Fermi surface are at 300 K, without spin–orbit coupling. The plasma frequency is Drude's, unscreened. All electrons are taken to have one mean free path λ, which isn't calculated. Correlations that make electrons heavier are left out."], "values": {"plasma_frequency_eV": 5.6, "rms_fermi_velocity_1e5_m_per_s": 8.72, "resistivity_times_mean_free_path_1e-16_ohm_m2": 14.2, "lowest_plasma_frequency_eV": 3.35, "highest_plasma_frequency_eV": 6.43, "resistivity_times_mean_free_path_along_best_axis_1e-16_ohm_m2": 10.8, "resistivity_times_mean_free_path_along_worst_axis_1e-16_ohm_m2": 38.5}, "structure": {"cell": {"a": 3.135, "c": 11.693}, "sites": [["Pt", "4e", 0, 0, 0.3744], ["Cu", "2a", 0, 0, 0], ["B", "4d", 0, 0.5, 0.25]], "relaxed_in": "r²SCAN", "starting_structure": "a calculated one from the Open Quantum Materials Database"}, "ground_state": {"method": "r²SCAN", "program": "dft", "energy_above_hull_meV_per_atom": 46, "magnetic_order": "none"}, "notes_on_the_results": {"notes": ["The plasma frequency is 6.43 eV in the ab plane and 3.35 along c, with a root mean square of 5.60. On their own k-mesh, these sums have 0.18 states per eV and atom at the Fermi level.", "The resistivity times λ is 10.8 × 10⁻¹⁶ Ω m² in the ab plane and 38.5 along c, with a harmonic mean of 14.2."]}, "run_times": {"this_property": ["r²SCAN single point with band energies, 3 runs (5 atoms, 800 k-points): from 11 s (bands at 157 k-points) to 15 s (bands at 335 k-points) on 4 vCPUs (AMD EPYC), summing to 38 s.", "BoltzTraP2, band interpolation and Boltzmann transport, 2 runs (5 atoms, 2 bands): 6 s (157 irreducible k-points) and 6 s (335 irreducible k-points) on 4 vCPUs (AMD EPYC).", "Together these used 3.3 vCPU-minutes."]}}